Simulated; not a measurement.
{"formula": "Ta3Rh4Pd", "space_group": "Pmma", "property": "orbital make-up of the electronic states", "method": {"name": "r²SCAN, with Löwdin's projections of the states", "program": "our DFT code", "known_error": "In our tests on 61 crystals, our DFT code and VASP agreed within 0.05 eV on a centre and 1 point on a share nine times in ten, but another choice of orbitals often changes a share by 10 to 60% of itself, and typically moves a centre by 0.1 eV, or by 0.3 for an early metal's d and 0.7 for a metal's p."}, "notes": ["Our DFT code projects the states on free atoms' orbitals, made orthogonal by Löwdin's method, and our own script averages over energy, so counts and shares are approximate.", "A shell's centre is the mean energy of the middle 80% of its filled states, over all its element's atoms, and its marks are the means around their 10% and 90% points. Its count includes its share of the bonds, so a formally empty shell has one too.", "Energies are from the Fermi level, and states are counted down to −12 eV, or −17 for Ta 5d. A shell may have gaps between its marks, so its centre is a mean and needn't be a level. Weight in a distant band can pull a mark far out, and the centre too.", "Densities of states are of both spins, and are converged to about 5%, except beside narrow peaks and in dips. Those at the Fermi level are averaged over about 0.1 eV, so beside a steep edge they take in its tail.", "The rest of the states lies in shells that aren't named, such as most elements' outer s, or in no orbital, as between the atoms. Most metals' empty p shells aren't projected on, so their neighbours' counts and shares take in part of that weight.", "These states are calculated without spin–orbit coupling, which would split Ta 5d."], "values": {"filled_shells": {"Ta 5d": {"electrons_per_atom": 3.8, "centre_eV": -2.84, "lower_mark_eV": -5.3, "upper_mark_eV": -0.5}, "Rh 4d": {"electrons_per_atom": 8.2, "centre_eV": -3.03, "lower_mark_eV": -5.1, "upper_mark_eV": -1.0}, "Pd 4d": {"electrons_per_atom": 9.1, "centre_eV": -3.69, "lower_mark_eV": -5.4, "upper_mark_eV": -1.4}}, "states_at_the_fermi_level_per_eV_per_atom": 0.69, "mean_states_per_eV_per_atom_in_ranges_from_the_fermi_level": {"−1.5 to 0 eV": 0.92, "−0.3 to 0 eV": 0.65, "0 to 0.3 eV": 0.66, "0 to 1.5 eV": 0.61}, "shares_at_the_fermi_level_percent": {"Rh 4d": 41, "Ta 5d": 41, "Pd 4d": 8, "the rest": 10}, "states_at_the_fermi_level_per_eV_per_atom_of_its_element": {"Ta 5d": 0.75, "Rh 4d": 0.56, "Pd 4d": 0.42}}, "structure": {"cell": {"a": 8.96, "b": 5.665, "c": 4.789}, "sites": [["Ta", "2a", 0, 0, 0], ["Ta", "2e", 0.25, 0, 0.3813], ["Ta", "2f", 0.25, 0.5, 0.3356], ["Rh", "4h", 0, 0.2503, 0.5], ["Rh", "4k", 0.25, 0.2557, 0.8534], ["Pd", "2b", 0, 0.5, 0]], "relaxed_in": "r²SCAN", "starting_structure": "a calculated one from the Alexandria database"}, "ground_state": {"method": "r²SCAN", "program": "our DFT code", "energy_above_hull_meV_per_atom": 77, "magnetic_order": "none"}, "notes_on_the_results": {"notes": ["Within 1.5 eV of the Fermi level the density of states, per eV and atom and averaged over about 0.1 eV, is highest (1.15) at −0.60 eV. Within 1.5 eV of the Fermi level it is lowest (0.54) at +1.25 eV."]}, "run_times": {"this_property": ["Our DFT code, r²SCAN single point with density of states (16 atoms, 224 k-points, 1,344-point k-mesh for the density of states): 94 s on 16 vCPUs (Intel Xeon)."]}}